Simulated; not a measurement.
{"formula": "La4Bi2AsP", "space_group": "P2/m", "property": "electric field gradients and quadrupole couplings", "method": {"name": "r²SCAN+rVV10", "program": "dft", "known_error": "In our tests on 74 crystals, 83 quadrupole couplings of various elements lay typically 10% from the measured ones, and within 25% four times in five, though small ones can be far off."}, "notes": ["The gradients are for atoms at rest. Vzz is the tensor's principal value of largest size. A coupling is the size of eQVzz/h, for the isotope's tabulated quadrupole moment Q (Stone, IAEA, INDC(NDS)-0833, 2021, and for Bi arXiv:2503.19488). A site's number counts its element's sites in the structure's order. The gradients are calculated with harder PAW data than usual, which can change the gradients at elements other than Bi by about a tenth.", "Spin–orbit coupling is left out, which can move the gradients at and beside Bi. In our tests it moved some heavy elements' by next to nothing, and Bi's in Bi₂Se₃ by over half."], "caution": "Some of these results are doubtful; see the notes after them.", "values": {"sites": {"La1": {"Vzz_1e21_V_per_m2": 0.59, "asymmetry": 0.03, "isotope": "139La", "quadrupole_coupling_size_MHz": 2.93, "highest_NQR_line_MHz": 0.629}, "La2": {"Vzz_1e21_V_per_m2": 0.65, "asymmetry": 0.09, "isotope": "139La", "quadrupole_coupling_size_MHz": 3.23, "highest_NQR_line_MHz": 0.692}, "Bi1": {"Vzz_1e21_V_per_m2": -1.67, "asymmetry": 0.15, "Vzz_axis": "at 48° to its shortest bond (to La)", "isotope": "209Bi", "quadrupole_coupling_size_MHz": 17.1, "highest_NQR_line_MHz": 2.84}, "Bi2": {"Vzz_1e21_V_per_m2": -0.7, "asymmetry": 0.2, "Vzz_axis": "at 37° to its shortest bond (to La)", "isotope": "209Bi", "quadrupole_coupling_size_MHz": 7.15, "highest_NQR_line_MHz": 1.19}, "As": {"Vzz_1e21_V_per_m2": -0.84, "asymmetry": 0.33, "isotope": "75As", "quadrupole_coupling_size_MHz": 6.35, "highest_NQR_line_MHz": 3.23}, "P": {"Vzz_1e21_V_per_m2": -0.38, "asymmetry": 0.21}}}, "structure": {"cell": {"a": 7.76, "b": 4.477, "c": 7.85, "beta": 109.23}, "sites": [["La", "2m", 0.2456, 0, 0.7292], ["La", "2n", 0.2601, 0.5, 0.2725], ["Bi", "1a", 0, 0, 0], ["Bi", "1e", 0.5, 0.5, 0], ["As", "1f", 0, 0.5, 0.5], ["P", "1g", 0.5, 0, 0.5]], "relaxed_in": "r²SCAN+rVV10", "starting_structure": "a calculated one from the Alexandria database"}, "ground_state": {"method": "r²SCAN+rVV10", "program": "dft", "energy_above_hull_meV_per_atom": 33, "magnetic_order": "none"}, "notes_on_the_results": {"notes": ["At Bi1, a coarser mesh of k-points changes the gradient by 5%.", "At Bi2, a coarser mesh of k-points changes the gradient by 11%.", "By Löwdin's projections, Bi1's p orbital along the axis of Vzz holds 1.28 electrons, and the two across it 1.27 each on average; Bi2's p orbital along the axis of Vzz holds 1.28 electrons, and the two across it 1.28 each on average. These counts move charge from anions to cations, so they compare only between sites with like neighbours, and to about 0.03 electron. In our tests an imbalance of under 0.2 electron followed the gradient poorly.", "At La1, La2, As and P, a coarser mesh of k-points may change the gradient by up to a quarter, or by 0.04 × 10²¹ V/m² where it is small.", "The remaining notes are on the crystal's structure and ground state.", "Spin–orbit coupling takes the ground state's density of states at the Fermi level from 0.09 to 0.15 per eV per atom."]}, "run_times": {"this_property": ["r²SCAN+rVV10 single point with electric field gradients, 2 runs (8 atoms, 800 eV cutoff): 65 s (686 k-points) and 86 s (1,458 k-points) on 16 vCPUs (AMD EPYC).", "r²SCAN+rVV10 single point (8 atoms, 336 k-points): 21 s on 16 vCPUs (AMD EPYC).", "Together these used 46 vCPU-minutes."]}}